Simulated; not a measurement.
{"property": "formation energy and charge levels of a defect in a 2D semiconductor or insulator", "host": "monolayer h-BN (honeycomb)", "formula": "BN", "defect": "Cd on a site of N", "symbol": "Cd_N", "series": ["Atoms on a site of N, in monolayer h-BN, with what is put in changing", "Monolayers with Cd on the site of an anion, with the host changing"], "method": "Plane-wave PAW DFT in our DFT code, on a free-standing monolayer that repeats only in its plane, with no symmetry and no vibrations. r²SCAN+rVV10 made 60 rough relaxations in a cell of 50 sites at one k-point, from different sites, remade bonds, random moves and net spins, and from the lowest neutral shapes among 120 relaxations in a learned potential. The search had no starts from the learned potential PET-MAD. In 3,051 other cases its starts gave a neutral form over 0.1 eV (4% of a typical gap) below the other first starts' in 1.0%, and such a form of another defect in 2.4%. That test covered only neutral states. r²SCAN+rVV10 relaxed the lowest few at each charge in the main cell of 162 sites at Γ, and HSE06, which has no dispersion here, relaxed the lowest few of those, and each charge's shape at the next. r²SCAN+rVV10 also tried HSE06's lowest. rev-vdW-DF2 relaxed only r²SCAN+rVV10's lowest, or failing that HSE06's. Each of these three functionals has its own lattice, which is held. Forces were brought under 0.025 eV/Å. The charges from −2 to +2 were tried. The screened hybrid is a single point on HSE06's structure. It is r²SCAN with a share of exact exchange that follows the sheet's calculated screening, from 18% at short range to 100% at long range. Spin–orbit coupling is only in the values that name it, which are single points with any moment along the normal. Each listed charge's lowest state in the main cell was tested by our DFT code's search for lower electronic states. A charged cell is corrected to a lone defect by our own form of the dielectric-slab correction (after Komsa and others, Phys. Rev. X 4, 031044), with r²SCAN+rVV10's static polarisabilities and the far atoms' potentials.", "lab_check_and_known_error": "This kind missed its lab check for levels, sites and ionisation energies, and passed it for the type of doping. The levels were measured by tunnelling in Mo and W dichalcogenides on substrates, while these sheets are free, and are themselves uncertain by 0.1 to 0.35 eV. With spin–orbit shifts added, HSE06's one-electron levels missed 21 measured depths by 0.30 eV on average (14% of the gap, against a mark of 10%), mostly by being shallower, and ordered 87% of clearly different pairs rightly. Its charge transition levels missed 12 by 0.29 eV (15%), the screened hybrid's by 0.27 (14%), and both ordered only 55% rightly. HSE06 had the measured type of doping in 24 of 26 cases, and the site, shape or spin in 10 of 14, some of them measured on thicker crystals, and two hosts' ionisation energies missed by 3% on average. Before doubtful measurements were set aside those were 25 of 29, 10 of 15 and, for three hosts, 6%. No formation energy was checked against a measurement. In r²SCAN+rVV10, and mostly in Mo and W dichalcogenides, a cell about twice as large moved formation energies and levels by 0.02 eV on average (under 1% of the mean energy or gap), though a shallow carrier's can move by 0.2. In that functional VASP repeated 49 formation energies to 0.02 eV on average (0.7% of their mean size), and 99 levels to under 0.01 eV (0.3% of the gap). In 59 cases from across this kind, a search with three times the starts found an HSE06 state that was over 0.1 eV lower (4% of a typical gap) at 10 of 195 charges, by up to 0.85 eV, though at none in a Mo or W dichalcogenide.", "definitions": "A defect counts as named while its guests stay near their sites and no other atom leaves its own by most of a bond. Other defects of the same atoms, such as swaps, weren't searched in full. Charge transition levels are thermodynamic, between the lowest shapes and spins found at each charge, and include the weakly screened energy of charging a sheet in vacuum. Of the band gaps, only the screened hybrid's and G₀W₀'s have that energy too, so a level just beyond another method's edge (a negative depth) can be inside a free sheet's gap. The screened hybrid's depths can be a few tenths of an eV too large, as its gap is mostly wider than G₀W₀'s and lacks spin–orbit coupling. A substrate or a dielectric would narrow the gap, and make donors and acceptors shallower. A carrier spreads over the cell if its mean weight on the outer half of the atoms is over 60% of that on all. A charge that is only such a carrier isn't counted, and a method that doesn't hold a charge has no value for its levels. A defect that is positive at mid-gap acts as a donor, and one that is negative as an acceptor, while a neutral one may still be a deep trap. There two charges are given where a level lies within 0.1 eV, and a neutral defect's spread carrier counts as given up. The screening length is 2π times the in-plane polarisability. One-electron levels are Kohn–Sham eigenvalues above that method's valence band, aligned by the far atoms with no charge correction. They're among the ten bands on either side of the last filled one, less those that spread over the cell. Without spin or spin–orbit coupling each holds two electrons. HSE06's solid reservoirs have r²SCAN+rVV10's cells, which are scaled to its own minimum unless they hold layers, chains or molecules. In a limit that is rich in one of the host's elements, the monolayer sets the other's, and no further compound is considered. A method in which the monolayer is unstable against its elements has no such limits. Heights count from the bent sheet, and nearest atoms are in Å from the defect's middle, with z along the normal. Moments are Hirshfeld's. A small v is a vacancy.", "notes": ["The bottom of this sheet's conduction band is a weakly bound state near the vacuum level, so depths from it are less sure.", "At the charge +2 the atoms ended in HSE06 as another defect than when neutral, or didn't settle, so the levels and the stable charges leave it out.", "At the charge +1 the atoms ended in HSE06 as another defect than when neutral, or didn't settle, so the levels and the stable charges leave it out.", "In r²SCAN+rVV10 the level to the charge -2 lies well inside the conduction band, and isn't listed."], "host_values": {"lattice_constants_Å": {"HSE06": [2.495], "r²SCAN+rVV10": [2.499], "rev-vdW-DF2": [2.509]}, "bonds_in_HSE06_Å": {"B–N": [1.44]}, "band_gap_eV": {"HSE06": 5.67, "screened hybrid": 7.72, "r²SCAN+rVV10": 5.21, "rev-vdW-DF2": 4.36, "r²SCAN+rVV10 with spin–orbit coupling": 5.21, "G₀W₀ from r²SCAN, on HSE06's structure": 7.34}, "valence_band_from_the_vacuum_eV": {"HSE06": -6.57, "screened hybrid": -7.85, "r²SCAN+rVV10": -6.04, "rev-vdW-DF2": -5.97, "r²SCAN+rVV10 with spin–orbit coupling": -6.04}, "static_screening_length_in_r²SCAN+rVV10_Å": 8.6, "formation_energy_eV_per_formula_unit": {"HSE06": -2.67, "r²SCAN+rVV10": -2.69, "rev-vdW-DF2": -2.55}}, "formation_energy_when_neutral_eV": {"from hcp Cd and N₂ gas": {"HSE06": 8.68, "r²SCAN+rVV10": 8.85, "rev-vdW-DF2": 8.22}, "on the two limits": "They are lower bounds, since a guest's own compounds with the host's elements may form first, which can raise them by several eV.", "B-rich, with Cd from hcp Cd": {"HSE06": 6.01, "r²SCAN+rVV10": 6.16, "rev-vdW-DF2": 5.67}, "N-rich, with Cd from hcp Cd": {"HSE06": 8.68, "r²SCAN+rVV10": 8.85, "rev-vdW-DF2": 8.22}}, "charge_with_the_Fermi_level_at_mid_gap": {}, "charges_stable_within_the_gap": {"HSE06": [0, -1], "screened hybrid": [0, -1]}, "charge_transition_levels": [{"transition": "(0/-1)", "from_the_vacuum_eV": {"HSE06": -1.91, "screened hybrid": -1.8, "r²SCAN+rVV10": -1.92, "rev-vdW-DF2": -2.29, "r²SCAN+rVV10 with spin–orbit coupling": -1.92}, "above_the_valence_band_eV": {"HSE06": 4.65, "screened hybrid": 6.04, "r²SCAN+rVV10": 4.12, "rev-vdW-DF2": 3.69, "r²SCAN+rVV10 with spin–orbit coupling": 4.12}, "below_the_conduction_band_eV": {"HSE06": 1.01, "screened hybrid": 1.68, "r²SCAN+rVV10": 1.08, "rev-vdW-DF2": 0.68, "r²SCAN+rVV10 with spin–orbit coupling": 1.08}}], "agreement_of_the_methods": "HSE06, r²SCAN+rVV10 and rev-vdW-DF2 agree on the sign of the formation energy from the elements, and span 0.63 eV, or 7% of the largest. From the vacuum, the 4 functionals' (0/-1) levels span 0.49 eV, or 9% of HSE06's gap.", "states": [{"charge": 0, "method": "HSE06", "net_spin_μB": 1, "structure": "One Cd lies 2.84 Å from the sheet's middle plane, leaning from its nearest atom, with 1 B at 2.56 Å. A site of N is empty, and around it B–B is 2.11 and 2.56 (×2) Å, against 2.50 Å in the perfect sheet. The sheet bends by 0.4 Å across the cell.", "largest_moments_μB": ["Cd 0.40", "B 0.27", "B 0.08", "B 0.08"], "Bader_charges_e": ["Cd +0.05"], "one_electron_levels_in_the_gap_eV": {"HSE06": ["0.53: up, filled, 53% on Cd, 25% on B, 22% on N", "2.72: up, filled, 47% on B, 42% on Cd, 11% on N", "4.93: up, empty, 57% on B, 23% on Cd, 20% on N", "5.53: up, empty, 56% on Cd, 24% on B, 21% on N", "0.96: down, filled, 61% on Cd, 23% on B, 16% on N", "4.21: down, empty, 54% on B, 35% on Cd, 11% on N", "5.25: down, empty, 47% on B, 34% on Cd, 19% on N"], "r²SCAN+rVV10 with spin–orbit coupling": ["0.33: filled", "0.69: filled", "2.34: filled", "3.56: empty", "4.12: empty", "4.48: empty", "4.85: empty", "5.02: empty", "5.08: empty"]}, "nearest_atoms": ["Cd 0.20 0.11 3.03", "B -0.30 -1.39 -0.04", "B -1.36 0.44 -0.04", "B 1.10 0.63 0.69", "N -1.37 1.92 -0.03", "N 0.97 -2.15 -0.03", "N -2.68 -0.15 0.05", "N -1.47 -2.24 0.06", "N 2.29 -0.10 0.37", "N 1.06 2.04 0.37", "B 2.27 -1.51 0.12", "B -0.18 2.72 0.13", "B -2.73 -1.58 0.07"]}, {"charge": -1, "method": "HSE06", "net_spin_μB": 0, "structure": "One Cd lies 3.00 Å from the sheet's middle plane, leaning from its nearest atom, with 1 B at 2.72 Å. A site of N is empty, and around it B–B is 1.93, 2.36 and 2.38 Å, against 2.50 Å in the perfect sheet. Of the host's atoms, these have drawn together: B–B from 2.50 to 1.93 Å. The sheet bends by 0.4 Å across the cell.", "Bader_charges_e": ["Cd -0.13"], "one_electron_levels_in_the_gap_eV": {"HSE06": ["0.43: filled, 86% on N, 14% on B", "1.66: filled, 64% on Cd, 22% on B, 14% on N", "3.79: filled, 56% on B, 32% on Cd, 12% on N"], "r²SCAN+rVV10 with spin–orbit coupling": ["0.44 (×2): filled", "1.39 (×2): filled", "3.44 (×2): filled", "5.17 (×2): empty"]}, "charge_correction_eV": 1.02, "nearest_atoms": ["Cd 0.13 0.08 3.09", "B -0.24 -1.25 -0.15", "B -1.21 0.42 -0.17", "B 1.04 0.60 0.58", "N -1.29 1.95 -0.22", "N 1.04 -2.09 -0.22", "N -1.38 -2.18 0.16", "N -2.58 -0.10 0.14", "N 1.10 2.04 0.32", "N 2.32 -0.08 0.31", "B -0.12 2.74 0.00", "B 2.32 -1.47 0.00", "B -2.64 -1.52 0.22"]}], "run_times": ["r²SCAN+rVV10 single point in our DFT code (50 atoms): 9 s on 4 vCPUs (AMD EPYC).", "r²SCAN+rVV10 rough relaxations of the search, up to eight in turn, in our DFT code, 15 runs (50 atoms): 41 to 3,120 s each on 4 vCPUs (AMD EPYC 9755).", "relaxations with a learned potential, and not DFT (50 atoms): 11 s on one shared H100.", "r²SCAN+rVV10 single point in our DFT code, 5 runs (162 atoms): 28 to 204 s each on 16 vCPUs (AMD EPYC, AMD EPYC 9755).", "r²SCAN+rVV10 relaxation in our DFT code, 6 runs (162 atoms): 175 to 1,244 s each on 16 vCPUs (AMD EPYC 9755, Intel Xeon 6975P-C).", "HSE06 single point in our DFT code (162 atoms): 16 s on one H200.", "HSE06 relaxation in our DFT code, 10 runs (162 atoms): 16 to 112 s each on one H100.", "HSE06 search for a lower electronic state in our DFT code, 3 runs (162 atoms): 32 to 35 s each on one H100.", "r²SCAN+rVV10 search for a lower electronic state in our DFT code, 3 runs (162 atoms): 201 to 443 s each on 16 vCPUs (AMD EPYC 9755).", "screened hybrid single point in our DFT code (162 atoms): 33 s on one H200.", "screened hybrid single point with a search for a lower electronic state in our DFT code, 3 runs (162 atoms): 37 to 86 s each on one H100.", "rev-vdW-DF2 single point in our DFT code (162 atoms): 27 s on 16 vCPUs (AMD EPYC).", "rev-vdW-DF2 relaxation with a search for a lower electronic state in our DFT code, 3 runs (162 atoms): 398 to 911 s each on 16 vCPUs (AMD EPYC 9755).", "r²SCAN+rVV10 spin–orbit single point in our DFT code (162 atoms): 14 s on one H200.", "r²SCAN+rVV10 spin–orbit single point with a search for a lower electronic state in our DFT code, 3 runs (162 atoms): 11 to 26 s each on one H100."]}